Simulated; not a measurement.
{"formula": "Rb3Cd2PdF9", "space_group": "P-3m1", "property": "altermagnetism and spin splitting", "method": {"name": "r²SCAN", "program": "dft", "known_error": "Its classing of a given order agreed with a second analysis for all 137 antiferromagnets in our tests, so it is as sure as the calculated order and structure."}, "notes": ["These values belong to the calculated collinear order, which may well not be the real one, and another order would have others.", "The remaining notes are on the crystal's structure and ground state.", "r²SCAN can choose the wrong magnetic order, or give one to a crystal that really has none."], "caution": "The crystal's structure or ground state is in some doubt; see the notes after the results.", "values": {"is_altermagnet": false, "largest_spin_moment_within_a_sphere_μB": 1.4}, "structure": {"cell": {"a": 6.198, "c": 7.596}, "sites": [["Rb", "1a", 0, 0, 0], ["Rb", "2d", "1/3", "2/3", 0.3375], ["Cd", "2d", "1/3", "2/3", 0.8315], ["Pd", "1b", 0, 0, 0.5], ["F", "3e", 0.5, 0, 0], ["F", "6i", 0.1653, 0.8347, 0.664]], "relaxed_in": "r²SCAN", "starting_structure": "a calculated one from the Alexandria database"}, "ground_state": {"method": "r²SCAN", "program": "dft", "energy_above_hull_meV_per_atom": 13, "magnetic_order": "antiferromagnetic"}, "notes_on_the_results": {"notes": ["In the calculated order, spins are opposed in 2/3 of the Pd–Pd pairs at 6.20 Å and in all at 7.60 Å. The real crystal's pattern can be another.", "It isn't an altermagnet, since a translation takes one spin's atoms to the other's, which makes the two spins' bands the same at every k-point. None of the orders that were searched is one.", "The remaining notes are on the crystal's structure and ground state.", "A non-collinear magnetic order, of which none was calculated, is likely to be lower.", "Without a U, the gap in r²SCAN of a compound with moments on an open d shell can be several times too narrow."]}}